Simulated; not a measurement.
{"formula": "Zr6RuIr", "space_group": "I4/mmm", "property": "relaxed structure and formation energy", "method": {"name": "r²SCAN", "program": "dft", "known_error": "On alloys and other crystals with few anions or none in our tests, it missed measured formation enthalpies by 0.05 eV per atom and volumes by 1.5% on average. Its competing phases and elements may have used any of our builds. Put on one zero, their energies agreed within 0.13 meV per atom in nine of ten, but about one magnetic run in fifty ended in another state."}, "notes": ["A learned potential took the relaxation's first steps, and DFT finished it. No distortion of lower symmetry was looked for, except any that an order of spins or orbitals brings, so the crystal may be unstable against one.", "The values with spin–orbit coupling rest on a further run, with no atom moved. All the others leave it out.", "The hull is built from a list of measured and predicted phases of these elements, in the same method. Most of those were relaxed by a learned potential and then loosely by DFT, which in a few left the potential's cell as it was.", "In our tests the cohesive energies of 22 transition metals missed by 0.4 eV per atom on average, and a compound carries its elements' errors in proportion.", "The states at the Fermi level are averaged over about 0.1 eV.", "A label such as Zr1 counts that element's sites, in the structure's order.", "The formation energy is relative to ω-Zr (lower in r²SCAN than its usual form), hcp Ru and fcc Ir.", "Our list of phases has no other structure of this formula, so none was compared."], "structure": {"cell": {"a": 4.651, "c": 14.941}, "sites": [["Zr", "4e", 0, 0, 0.249], ["Zr", "8g", 0, 0.5, 0.1089], ["Ru", "2a", 0, 0, 0], ["Ir", "2b", 0, 0, 0.5]], "relaxed_in": "r²SCAN", "before_relaxation": {"source": "a calculated one from the Alexandria database", "space_group": "I4/mmm", "cell": {"a": 4.673, "c": 14.893}, "sites": [["Zr", "4e", 0, 0, 0.2495], ["Zr", "8g", 0, 0.5, 0.1097], ["Ru", "2a", 0, 0, 0], ["Ir", "2b", 0, 0, 0.5]]}}, "values": {"formation_energy_eV_per_atom": -0.394, "energy_above_hull_meV_per_atom": 73, "cohesive_energy_eV_per_atom": 6.34, "band_gap_eV": 0.0, "states_at_fermi_level_per_eV_per_atom": 0.79, "unenhanced_sommerfeld_coefficient_mJ_per_K2_per_mol_of_atoms": 1.86, "density_g_per_cm3": 8.64, "volume_Å3_per_atom": 20.2, "magnetic_order": "none", "formation_energy_with_spin_orbit_eV_per_atom": -0.392, "band_gap_with_spin_orbit_eV": 0.0, "states_at_fermi_level_with_spin_orbit_per_eV_per_atom": 0.8, "dimensions_of_bonding": 3, "is_polar": false, "nearest_neighbours_Å": {"Zr–Ir": 2.84, "Zr–Ru": 2.84, "Zr–Zr": 3.13}, "neighbours": {"Zr1": "12 Zr (4 at 3.13, 4 at 3.15 and 4 at 3.29 Å)", "Zr2": "2 Ru at 2.84 Å, 2 Ir at 2.84 Å and 9 Zr at 3.13 to 3.29 Å", "Ru": "8 Zr at 2.84 Å and 4 Ir at 3.29 Å", "Ir": "8 Zr at 2.84 Å and 4 Ru at 3.29 Å"}, "lowest_mixture_of_other_formulas": [{"formula": "Zr2Ir", "space_group": "Pnma", "share_of_atoms": 0.375, "formation_energy_eV_per_atom": -0.765, "structure_is_from": "Alexandria"}, {"formula": "Zr", "share_of_atoms": 0.375}, {"formula": "ZrRu", "space_group": "Pm-3m", "share_of_atoms": 0.25, "formation_energy_eV_per_atom": -0.72, "structure_is_from": "the Materials Project"}], "energy_above_that_mixture_meV_per_atom": 73}, "notes_on_the_results": {"notes": ["No lower state came from starting with parallel or opposed spins. The first, coarse run had moments, which died in the relaxation."]}, "run_times": {"relaxation_and_ground_state": ["The learned potential PET-MAD, first guess at the structure, which DFT may not use (8 atoms): 16 s on 4 vCPUs (AMD EPYC).", "r²SCAN single point, 9 runs: from 7 s (8 atoms, 243 k-points, light settings) to 38 s (16 atoms, 128 k-points, spin-polarised, light settings) on 4 vCPUs (AMD EPYC), summing to 2.1 min.", "r²SCAN single point, 2 runs (16 atoms, spin-polarised, light settings): 18 s (144 k-points) and 19 s (128 k-points) on 16 vCPUs (AMD EPYC).", "r²SCAN relaxation, 2 runs (8 atoms, 243 k-points, spin-polarised, 5 steps): 14 to 15 s each on 16 vCPUs (AMD EPYC).", "r²SCAN single point with band energies (8 atoms, 288 k-points, bands at 128 k-points): 16 s on 4 vCPUs (AMD EPYC).", "r²SCAN single point with density of states (8 atoms, 147 k-points, 1,176-point k-mesh for the density of states): 13 s on 4 vCPUs (AMD EPYC).", "r²SCAN+SOC single point with density of states (8 atoms, 147 k-points, 1,176-point k-mesh for the density of states): 16 s on 16 vCPUs (AMD EPYC).", "Together these used 33 vCPU-minutes."]}}